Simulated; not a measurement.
{"formula": "MnAu6Zn8", "space_group": "R-3", "property": "altermagnetism and spin splitting", "method": {"name": "r²SCAN", "program": "dft", "known_error": "Its classing of a given order agreed with a second analysis for all 137 antiferromagnets in our tests, so it is as sure as the calculated order and structure."}, "notes": ["In the calculated order, spins are opposed in all of the Mn–Mn pairs at 6.86 Å and in none at 7.52 Å. The real crystal's pattern can be another.", "The values leave out spin–orbit coupling.", "The remaining notes are on the crystal's structure and ground state.", "r²SCAN can give a metal moments that are too large, or that the real one lacks, and can choose the wrong order."], "caution": "The crystal's structure or ground state is in some doubt; see the notes after the results.", "values": {"is_altermagnet": false, "largest_spin_moment_within_a_sphere_μB": 4.22}, "structure": {"cell": {"a": 7.515, "c": 15.956}, "sites": [["Mn", "3a", 0, 0, 0], ["Au", "18f", 0.0011, 0.3398, 0.0559], ["Zn", "6c", 0, 0, 0.3327], ["Zn", "18f", 0.0005, 0.6764, 0.118]], "relaxed_in": "r²SCAN", "starting_structure": "a calculated one from the Alexandria database"}, "ground_state": {"method": "r²SCAN", "program": "dft", "energy_above_hull_meV_per_atom": 21, "magnetic_order": "antiferromagnetic", "kind_of_order_is_decided_in_this_method": false}, "notes_on_the_results": {"notes": ["It isn't an altermagnet, since a translation takes one spin's atoms to the other's, which makes the two spins' bands the same at every k-point. None of the orders that were searched is one.", "The remaining notes are on the crystal's structure and ground state.", "The magnetic order is undecided, since the lowest states are too close to rank with confidence."]}}